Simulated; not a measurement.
{"formula": "KBaRhF6", "space_group": "F-43m", "property": "effective masses", "method": {"name": "r²SCAN without spin–orbit coupling or phonons, as the bare bands' conductivity masses, averaged over each edge's carriers at 300 K", "program": "The DFT code and BoltzTraP2 26.3.1"}, "notes": ["The distance to the next band is the least at one k-point, among the states within 0.1 eV of the edge.", "The remaining notes are on the crystal's structure and ground state.", "In our tests on compounds of Rh, Ir, Pd, Pt or Au with oxygen or a halogen, the gap in r²SCAN was typically 30 to 50% narrower than HSE06's, which may itself be too wide."], "caution": "Some of these results are doubtful; see the notes after them.", "values": {"electron_mass_mₑ": 2.3, "electron_density_of_states_mass_mₑ": 4.5, "effective_density_of_conduction_states_at_300_K_per_cm3": 2.4e+20, "conduction_bottom_at": "X", "distance_to_the_next_conduction_band_eV": 0.34, "hole_mass_mₑ": 8.6, "hole_density_of_states_mass_mₑ": 27, "effective_density_of_valence_states_at_300_K_per_cm3": 3.6e+21, "valence_top_at": "X", "distance_to_the_next_valence_band_eV": 0.0}, "structure": {"cell": {"a": 8.145}, "sites": [["K", "4a", 0, 0, 0], ["Ba", "4b", 0.5, 0.5, 0.5], ["Rh", "4c", 0.25, 0.25, 0.25], ["F", "24g", 0.008, 0.25, 0.25]], "relaxed_in": "r²SCAN", "starting_structure": "a calculated one, made by putting other elements into a structure from the Materials Project or the Crystallography Open Database and relaxing it with the learned potential PET-OMat"}, "ground_state": {"method": "r²SCAN", "program": "dft", "energy_above_hull_meV_per_atom": 4, "magnetic_order": "none"}, "notes_on_the_results": {"notes": ["Two bands meet at the valence top, to within 5 meV."], "on_the_method": {"known_error": "We have no test on bands as narrow as its holes', whose masses depend strongly on the functional, and whose real carriers often hop as small polarons."}}, "run_times": {"this_property": ["r²SCAN single point with band energies, 4 runs (9 atoms, 4×4×4 k-mesh): from 6 s (bands at 42 k-points) to 28 s (bands at 80 k-points) on 4 vCPUs (AMD EPYC), summing to 47 s.", "r²SCAN single point with band energies, 2 runs (9 atoms, 4×4×4 k-mesh, bands at 320 k-points): 9 to 12 s each on 16 vCPUs (AMD EPYC).", "BoltzTraP2, band interpolation and Boltzmann transport (9 atoms, 5 bands, 122 irreducible k-points): 6 s on 4 vCPUs (AMD EPYC).", "Together these used 9.1 vCPU-minutes."]}}